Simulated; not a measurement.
{"formula": "C14H28CuN2O12S2", "space_group": "P-1", "property": "band gap and magnetic moments under pressure", "method": {"name": "r²SCAN+rVV10, from cells of slightly less and more volume with the shape and atoms relaxed, at 0 K", "program": "dft", "known_error": "In our tests of r²SCAN on nine mostly stiff crystals without moments, the gap's dE/d ln V was on average 1.0 eV from the measured one and its dE/dP 7 meV per GPa, though a soft crystal's error per GPa can be many times that, and those tests say nothing of a magnet's slopes."}, "notes": ["Its molecules, chains or layers are only weakly bound to one another, so the modulus, and any slope per GPa, is rough.", "The remaining notes are on the crystal's structure and ground state.", "r²SCAN binds monovalent Cu in oxides too weakly against divalent Cu and the metal, by about 0.1 eV for each Cu atom in our test against measurement. So it makes Cu₂O unstable against CuO and Cu, though the real one is stable.", "Without a U, the gap in r²SCAN+rVV10 of a compound with moments on an open d shell can be several times too narrow.", "r²SCAN+rVV10 can choose the wrong magnetic order, or give one to a crystal that really has none."], "caution": "The crystal's structure or ground state is in some doubt; see the notes after the results.", "values": {"gap_slope_with_pressure_meV_per_GPa": -105, "gap_slope_with_log_volume_eV": 1.85, "least_direct_gap_slope_with_log_volume_eV": 1.85, "log_moment_slope_with_log_volume": null, "hydrostatic_bulk_modulus_GPa": 17.6}, "structure": {"cell": {"a": 6.485, "b": 8.125, "c": 11.021, "alpha": 79.02, "beta": 76.04, "gamma": 72.86}, "sites": [["N", "2i", 0.3257, 0.5855, 0.81], ["H", "2i", 0.002, 0.5728, 0.5827], ["H", "2i", 0.0828, 0.2134, 0.6048], ["H", "2i", 0.1707, 0.6701, 0.8314], ["H", "2i", 0.1564, 0.9826, 0.2974], ["H", "2i", 0.1586, 0.6801, 0.0918], ["H", "2i", 0.2445, 0.4203, 0.7161], ["H", "2i", 0.3014, 0.1387, 0.9021], ["H", "2i", 0.3511, 0.7747, 0.054], ["H", "2i", 0.3425, 0.4859, 0.8837], ["H", "2i", 0.3792, 0.9584, 0.8492], ["H", "2i", 0.4412, 0.6543, 0.8012], ["H", "2i", 0.4282, 0.2536, 0.4329], ["H", "2i", 0.4804, 0.9652, 0.385], ["H", "2i", 0.5219, 0.4314, 0.6716], ["Cu", "1a", 0, 0, 0], ["C", "2i", 0.0599, 0.778, 0.4335], ["C", "2i", 0.1078, 0.6578, 0.5378], ["C", "2i", 0.194, 0.8887, 0.3782], ["C", "2i", 0.2931, 0.6444, 0.5857], ["C", "2i", 0.3513, 0.5079, 0.6932], ["C", "2i", 0.3761, 0.8787, 0.4279], ["C", "2i", 0.4266, 0.7565, 0.5304], ["O", "2i", 0.0801, 0.1867, 0.1246], ["O", "2i", 0.14, 0.468, 0.122], ["O", "2i", 0.1897, 0.7941, 0.0773], ["O", "2i", 0.2481, 0.0554, 0.8711], ["O", "2i", 0.3768, 0.2742, 0.9718], ["O", "2i", 0.4013, 0.2062, 0.1922], ["S", "2i", 0.2459, 0.2854, 0.105]], "relaxed_in": "r²SCAN+rVV10", "starting_structure": "a measured one from the Crystallography Open Database"}, "ground_state": {"method": "r²SCAN+rVV10", "program": "dft", "energy_above_hull_meV_per_atom": 133, "band_gap_eV": 1.82, "magnetic_order": "ferromagnetic", "kind_of_order_is_decided_in_this_method": false}, "notes_on_the_results": {"notes": ["With 2% less and more volume (steps of 0.02 in ln V), and the shape and atoms relaxed, in the same magnetic order, the pressure changes by +0.37 and −0.33 GPa, which is a bulk modulus of 17.6 GPa. Each 1% of volume changes a by 0.16%, b by 0.18% and c by 0.64%, and the angles too.", "The r²SCAN+rVV10 gap changes by −39 meV when squeezed and by +35 meV when stretched, so dE/d ln V is 1.85 eV and dE/dP is −105.2 meV per GPa.", "The gap stays direct, so the least direct gap has nearly the same slope.", "The moments are too weak for a slope, at 0.019 μB per atom. From the squeezed cell to the stretched one, the integral of the spin density's size is 0.019, 0.019 and 0.019 μB per atom.", "The remaining notes are on the crystal's structure and ground state.", "The magnetic order is undecided, since the lowest states are too close to rank with confidence."]}, "run_times": {"this_property": ["r²SCAN+rVV10 relaxation in a fixed cell, 11 runs (59 atoms, 90 k-points, spin-polarised): from 59 s (4 steps) to 5.4 min (8 steps) on 16 vCPUs, summing to 37 min.", "r²SCAN+rVV10 single point with band energies, 3 runs (59 atoms, 90 k-points, spin-polarised): from 32 s (bands at 43 k-points) to 2.0 min (bands at 39 k-points) on 16 vCPUs, summing to 4.4 min.", "Together these used 11 vCPU-hours."]}}